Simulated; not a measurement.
{"material": "amorphous Ho₀.₈Ta₀.₂O₁.₇ on GaN", "family": "amorphous insulators on GaN and silicon carbide", "design": {"channel": "GaN", "host": "Ho", "guest": "Ta", "share": 0.2, "nitrogen": 0}, "what": "one periodic stack of amorphous Ho₀.₈Ta₀.₂O₁.₇ and GaN(0001), with two interfaces", "formula": "Ga120Ho32Ta8H18N120O77", "method": "Quenched from the melt with the learned potential PET-MAD, and partly relaxed in r²SCAN (our DFT code) with the channel's inner planes held. The barriers use this stack's line-up, HSE06 edges for the channel, and dielectric-dependent PBE0 edges for the vibrating glass. The channel is two mirrored halves, whose backs are capped with hydrogen and face each other across a gap.", "check_against_measurements": {"summary": "Barriers for holes were compared with 18 photoemission values from three groups, mostly of simple oxides on GaN. A change of insulator within one group's values was 0.63 eV off, against 1.03 eV for predicting no change, but among the metal oxides alone it was hardly better than predicting no change. Barriers for electrons failed the same check (1.6 eV off, no better than no change), and oxynitrides, the interface's own dipole and the other properties are unchecked.", "properties": {"barrier for holes": {"bar": "missed, with an error in a change of 0.63 eV, where 0.5 was allowed and predicting no change gives 1.03", "least_change_taken_as_resolved": "0.65 eV"}}, "failed": {"barrier for electrons": "an error in a change of 1.63 eV, against a bar of 0.50 and 1.60 for predicting no change"}}, "caveats": ["The learned potential treated Ho as Y. DFT has Ho with its 4f shell in the core, so the edges leave out any 4f levels.", "The hybrid's gaps of these glasses can miss those of real films by about 2 eV either way. Silica's is 9.9 eV against a measured 8.9 (Afanas'ev and Stesmans, 2000), and MgO's barriers on GaN are 2.3 eV for holes and 0.1 for electrons, against a measured 1.2 and 2.8 (Supardan and colleagues, 2019)."], "caution": "Some of these results are doubtful; see the notes after them.", "quench_ps": 13.8, "barriers_ev": {"electrons": 1.511, "holes": 1.196}, "r2scan_gap_at_one_k_point_ev": 2.005, "largest_force_left_ev_angstrom": 0.071, "structure_from_learned_potential": {"lattice_angstrom": [[9.567, 5.524, 0.0], [-9.567, 5.524, 0.0], [0.0, 0.0, 47.634]], "sites_fractional": [["Ga", 0.9931, 0.4937, 0.5893], ["Ga", 0.1616, 0.8352, 0.5911], ["Ga", 0.9947, 0.0004, 0.5887], ["Ga", 0.1641, 0.3364, 0.5891], ["Ga", 0.3313, 0.6666, 0.5878], ["Ga", 0.3303, 0.1651, 0.5819], ["Ga", 0.4898, 0.4971, 0.5856], ["Ga", 0.6613, 0.8236, 0.591], ["Ga", 0.5006, 0.9999, 0.592], ["Ga", 0.6661, 0.3393, 0.5922], ["Ga", 0.8377, 0.669, 0.5878], ["Ga", 0.8287, 0.1646, 0.5916], ["N", 0.1615, 0.6672, 0.5768], ["N", 0.3316, 0.9976, 0.5766], ["N", 0.1646, 0.1689, 0.5755], ["N", 0.3261, 0.4992, 0.5735], ["N", 0.499, 0.8326, 0.576], ["N", 0.4983, 0.332, 0.5754], ["N", 0.664, 0.6611, 0.5753], ["N", 0.8255, 0.9968, 0.5765], ["N", 0.665, 0.1711, 0.5775], ["N", 0.831, 0.499, 0.5753], ["N", 0.0013, 0.8381, 0.5748], ["N", 0.9947, 0.3279, 0.5759], ["Ga", 0.1654, 0.6665, 0.5352], ["Ga", 0.3335, 0.9971, 0.5345], ["Ga", 0.1647, 0.167, 0.5338], ["Ga", 0.3317, 0.4999, 0.5335], ["Ga", 0.5006, 0.8336, 0.5351], ["Ga", 0.5025, 0.3345, 0.5338], ["Ga", 0.6673, 0.6675, 0.5344], ["Ga", 0.8313, 0.9997, 0.5353], ["Ga", 0.6669, 0.1676, 0.536], ["Ga", 0.8329, 0.4995, 0.5347], ["Ga", 0.0007, 0.8341, 0.5344], ["Ga", 0.9985, 0.3321, 0.5349], ["N", 0.0, 0.5, 0.5211], ["N", 0.1667, 0.8333, 0.5211], ["N", 0.0, 0.0, 0.5211], ["N", 0.1667, 0.3333, 0.5211], ["N", 0.3333, 0.6667, 0.5211], ["N", 0.3333, 0.1667, 0.5211], ["N", 0.5, 0.5, 0.5211], ["N", 0.6667, 0.8333, 0.5211], ["N", 0.5, 0.0, 0.5211], ["N", 0.6667, 0.3333, 0.5211], ["N", 0.8333, 0.6667, 0.5211], ["N", 0.8333, 0.1667, 0.5211], ["Ga", 0.0, 0.5, 0.48], ["Ga", 0.1667, 0.8333, 0.48], ["Ga", 0.0, 0.0, 0.48], ["Ga", 0.1667, 0.3333, 0.48], ["Ga", 0.3333, 0.6667, 0.48], ["Ga", 0.3333, 0.1667, 0.48], ["Ga", 0.5, 0.5, 0.48], ["Ga", 0.6667, 0.8333, 0.48], ["Ga", 0.5, 0.0, 0.48], ["Ga", 0.6667, 0.3333, 0.48], ["Ga", 0.8333, 0.6667, 0.48], ["Ga", 0.8333, 0.1667, 0.48], ["N", 0.1667, 0.6667, 0.4665], ["N", 0.3333, 1.0, 0.4665], ["N", 0.1667, 0.1667, 0.4665], ["N", 0.3333, 0.5, 0.4665], ["N", 0.5, 0.8333, 0.4665], ["N", 0.5, 0.3333, 0.4665], ["N", 0.6667, 0.6667, 0.4665], ["N", 0.8333, 1.0, 0.4665], ["N", 0.6667, 0.1667, 0.4665], ["N", 0.8333, 0.5, 0.4665], ["N", 0.0, 0.8333, 0.4665], ["N", 1.0, 0.3333, 0.4665], ["Ga", 0.1667, 0.6667, 0.4255], ["Ga", 0.3333, 1.0, 0.4255], ["Ga", 0.1667, 0.1667, 0.4255], ["Ga", 0.3333, 0.5, 0.4255], ["Ga", 0.5, 0.8333, 0.4255], ["Ga", 0.5, 0.3333, 0.4255], ["Ga", 0.6667, 0.6667, 0.4255], ["Ga", 0.8333, 1.0, 0.4255], ["Ga", 0.6667, 0.1667, 0.4255], ["Ga", 0.8333, 0.5, 0.4255], ["Ga", 0.0, 0.8333, 0.4255], ["Ga", 1.0, 0.3333, 0.4255], ["N", 0.0, 0.5, 0.412], ["N", 0.1667, 0.8333, 0.412], ["N", 0.0, 0.0, 0.412], ["N", 0.1667, 0.3333, 0.412], ["N", 0.3333, 0.6667, 0.412], ["N", 0.3333, 0.1667, 0.412], ["N", 0.5, 0.5, 0.412], ["N", 0.6667, 0.8333, 0.412], ["N", 0.5, 0.0, 0.412], ["N", 0.6667, 0.3333, 0.412], ["N", 0.8333, 0.6667, 0.412], ["N", 0.8333, 0.1667, 0.412], ["Ga", 0.0, 0.5, 0.3709], ["Ga", 0.1667, 0.8333, 0.3709], ["Ga", 0.0, 0.0, 0.3709], ["Ga", 0.1667, 0.3333, 0.3709], ["Ga", 0.3333, 0.6667, 0.3709], ["Ga", 0.3333, 0.1667, 0.3709], ["Ga", 0.5, 0.5, 0.3709], ["Ga", 0.6667, 0.8333, 0.3709], ["Ga", 0.5, 0.0, 0.3709], ["Ga", 0.6667, 0.3333, 0.3709], ["Ga", 0.8333, 0.6667, 0.3709], ["Ga", 0.8333, 0.1667, 0.3709], ["N", 0.1667, 0.6667, 0.3575], ["N", 0.3333, 1.0, 0.3575], ["N", 0.1667, 0.1667, 0.3575], ["N", 0.3333, 0.5, 0.3575], ["N", 0.5, 0.8333, 0.3575], ["N", 0.5, 0.3333, 0.3575], ["N", 0.6667, 0.6667, 0.3575], ["N", 0.8333, 1.0, 0.3575], ["N", 0.6667, 0.1667, 0.3575], ["N", 0.8333, 0.5, 0.3575], ["N", 0.0, 0.8333, 0.3575], ["N", 1.0, 0.3333, 0.3575], ["H", 0.3333, 1.0, 0.3361], ["H", 0.1667, 0.1667, 0.3361], ["H", 0.3333, 0.5, 0.3361], ["H", 0.5, 0.8333, 0.3361], ["H", 0.6667, 0.6667, 0.3361], ["H", 0.6667, 0.1667, 0.3361], ["H", 0.8333, 0.5, 0.3361], ["H", 0.0, 0.8333, 0.3361], ["H", 1.0, 0.3333, 0.3361], ["Ga", 0.0016, 0.4981, 0.9994], ["Ga", 0.165, 0.8271, 0.9971], ["Ga", 0.9998, 0.9943, 0.998], ["Ga", 0.168, 0.3337, 0.9999], ["Ga", 0.3342, 0.6667, 0.0001], ["Ga", 0.3343, 0.1653, 0.0069], ["Ga", 0.5007, 0.5004, 0.0008], ["Ga", 0.6697, 0.831, 0.9978], ["Ga", 0.5099, 0.0042, 0.9993], ["Ga", 0.6699, 0.3272, 0.0025], ["Ga", 0.8342, 0.6641, 0.0005], ["Ga", 0.8352, 0.1648, 0.0013], ["N", 0.1675, 0.6663, 0.0134], ["N", 0.3345, 0.9962, 0.0114], ["N", 0.1657, 0.1635, 0.0133], ["N", 0.3337, 0.5, 0.0136], ["N", 0.5016, 0.8333, 0.0129], ["N", 0.5024, 0.3316, 0.0144], ["N", 0.6678, 0.665, 0.0138], ["N", 0.8368, 0.998, 0.0129], ["N", 0.6706, 0.1641, 0.0156], ["N", 0.8353, 0.4973, 0.0138], ["N", 0.0035, 0.832, 0.0128], ["N", 0.0019, 0.3327, 0.0137], ["Ga", 0.1667, 0.6667, 0.0541], ["Ga", 0.3333, 0.9969, 0.0544], ["Ga", 0.1643, 0.166, 0.0549], ["Ga", 0.3332, 0.5004, 0.0545], ["Ga", 0.5008, 0.8331, 0.0538], ["Ga", 0.5017, 0.3348, 0.0556], ["Ga", 0.6672, 0.6674, 0.0543], ["Ga", 0.8335, 0.999, 0.0539], ["Ga", 0.6672, 0.1658, 0.0555], ["Ga", 0.8346, 0.5004, 0.0546], ["Ga", 0.0009, 0.8335, 0.0538], ["Ga", 0.0001, 0.3337, 0.0544], ["N", 0.0, 0.5, 0.068], ["N", 0.1667, 0.8333, 0.068], ["N", 0.0, 0.0, 0.068], ["N", 0.1667, 0.3333, 0.068], ["N", 0.3333, 0.6667, 0.068], ["N", 0.3333, 0.1667, 0.068], ["N", 0.5, 0.5, 0.068], ["N", 0.6667, 0.8333, 0.068], ["N", 0.5, 0.0, 0.068], ["N", 0.6667, 0.3333, 0.068], ["N", 0.8333, 0.6667, 0.068], ["N", 0.8333, 0.1667, 0.068], ["Ga", 0.0, 0.5, 0.109], ["Ga", 0.1667, 0.8333, 0.109], ["Ga", 0.0, 0.0, 0.109], ["Ga", 0.1667, 0.3333, 0.109], ["Ga", 0.3333, 0.6667, 0.109], ["Ga", 0.3333, 0.1667, 0.109], ["Ga", 0.5, 0.5, 0.109], ["Ga", 0.6667, 0.8333, 0.109], ["Ga", 0.5, 0.0, 0.109], ["Ga", 0.6667, 0.3333, 0.109], ["Ga", 0.8333, 0.6667, 0.109], ["Ga", 0.8333, 0.1667, 0.109], ["N", 0.1667, 0.6667, 0.1225], ["N", 0.3333, 1.0, 0.1225], ["N", 0.1667, 0.1667, 0.1225], ["N", 0.3333, 0.5, 0.1225], ["N", 0.5, 0.8333, 0.1225], ["N", 0.5, 0.3333, 0.1225], ["N", 0.6667, 0.6667, 0.1225], ["N", 0.8333, 1.0, 0.1225], ["N", 0.6667, 0.1667, 0.1225], ["N", 0.8333, 0.5, 0.1225], ["N", 0.0, 0.8333, 0.1225], ["N", 1.0, 0.3333, 0.1225], ["Ga", 0.1667, 0.6667, 0.1636], ["Ga", 0.3333, 1.0, 0.1636], ["Ga", 0.1667, 0.1667, 0.1636], ["Ga", 0.3333, 0.5, 0.1636], ["Ga", 0.5, 0.8333, 0.1636], ["Ga", 0.5, 0.3333, 0.1636], ["Ga", 0.6667, 0.6667, 0.1636], ["Ga", 0.8333, 1.0, 0.1636], ["Ga", 0.6667, 0.1667, 0.1636], ["Ga", 0.8333, 0.5, 0.1636], ["Ga", 0.0, 0.8333, 0.1636], ["Ga", 1.0, 0.3333, 0.1636], ["N", 0.0, 0.5, 0.177], ["N", 0.1667, 0.8333, 0.177], ["N", 0.0, 0.0, 0.177], ["N", 0.1667, 0.3333, 0.177], ["N", 0.3333, 0.6667, 0.177], ["N", 0.3333, 0.1667, 0.177], ["N", 0.5, 0.5, 0.177], ["N", 0.6667, 0.8333, 0.177], ["N", 0.5, 0.0, 0.177], ["N", 0.6667, 0.3333, 0.177], ["N", 0.8333, 0.6667, 0.177], ["N", 0.8333, 0.1667, 0.177], ["Ga", 0.0, 0.5, 0.2181], ["Ga", 0.1667, 0.8333, 0.2181], ["Ga", 0.0, 0.0, 0.2181], ["Ga", 0.1667, 0.3333, 0.2181], ["Ga", 0.3333, 0.6667, 0.2181], ["Ga", 0.3333, 0.1667, 0.2181], ["Ga", 0.5, 0.5, 0.2181], ["Ga", 0.6667, 0.8333, 0.2181], ["Ga", 0.5, 0.0, 0.2181], ["Ga", 0.6667, 0.3333, 0.2181], ["Ga", 0.8333, 0.6667, 0.2181], ["Ga", 0.8333, 0.1667, 0.2181], ["N", 0.1667, 0.6667, 0.2315], ["N", 0.3333, 1.0, 0.2315], ["N", 0.1667, 0.1667, 0.2315], ["N", 0.3333, 0.5, 0.2315], ["N", 0.5, 0.8333, 0.2315], ["N", 0.5, 0.3333, 0.2315], ["N", 0.6667, 0.6667, 0.2315], ["N", 0.8333, 1.0, 0.2315], ["N", 0.6667, 0.1667, 0.2315], ["N", 0.8333, 0.5, 0.2315], ["N", 0.0, 0.8333, 0.2315], ["N", 1.0, 0.3333, 0.2315], ["H", 0.3333, 1.0, 0.2529], ["H", 0.1667, 0.1667, 0.2529], ["H", 0.3333, 0.5, 0.2529], ["H", 0.5, 0.8333, 0.2529], ["H", 0.6667, 0.6667, 0.2529], ["H", 0.6667, 0.1667, 0.2529], ["H", 0.8333, 0.5, 0.2529], ["H", 0.0, 0.8333, 0.2529], ["H", 1.0, 0.3333, 0.2529], ["O", 0.6686, 0.1367, 0.687], ["Ho", 0.8549, 0.1699, 0.8083], ["O", 0.9935, 0.6067, 0.7932], ["O", 0.1718, 0.347, 0.628], ["O", 0.0755, 0.3693, 0.8], ["O", 0.7832, 0.7803, 0.8443], ["O", 0.1148, 0.0477, 0.6808], ["Ho", 0.1917, 0.829, 0.8739], ["O", 0.8285, 0.1622, 0.6314], ["Ho", 0.6567, 0.9627, 0.6524], ["O", 0.2355, 0.3421, 0.6782], ["O", 0.1531, 0.8027, 0.9578], ["Ho", 0.5102, 0.8442, 0.9374], ["O", 0.8705, 0.2126, 0.9092], ["O", 0.833, 0.653, 0.9625], ["O", 0.0802, 0.8205, 0.7097], ["O", 0.6282, 0.3229, 0.7523], ["Ho", 0.9832, 0.981, 0.8574], ["O", 0.9526, 0.2796, 0.6906], ["Ho", 0.5357, 0.3376, 0.792], ["Ta", 0.8289, 0.5748, 0.7034], ["O", 0.0285, 0.0975, 0.8036], ["O", 0.3399, 0.1499, 0.7167], ["Ho", 0.5001, 0.9274, 0.7831], ["O", 0.5232, 0.3022, 0.8395], ["Ho", 0.9635, 0.4154, 0.8846], ["Ta", 0.1614, 0.6428, 0.936], ["O", 0.9519, 0.5391, 0.6824], ["Ta", 0.7139, 0.1944, 0.9364], ["O", 0.1759, 0.5032, 0.9132], ["O", 0.6552, 0.4147, 0.6953], ["Ho", 0.1832, 0.5985, 0.8092], ["O", 0.0614, 0.5231, 0.7429], ["O", 0.607, 0.0413, 0.9117], ["O", 0.5755, 0.5574, 0.8621], ["O", 0.4852, 0.3564, 0.9082], ["O", 0.307, 0.2702, 0.7921], ["O", 0.2694, 0.3971, 0.7355], ["O", 0.4541, 0.4811, 0.6239], ["O", 0.1888, 0.2472, 0.9078], ["Ta", 0.326, 0.4974, 0.6508], ["Ho", 0.8564, 0.4035, 0.7665], ["Ho", 0.1382, 0.6507, 0.6487], ["O", 0.5485, 0.0331, 0.9617], ["O", 0.6702, 0.3782, 0.6303], ["O", 0.0412, 0.6579, 0.9083], ["Ta", 0.583, 0.677, 0.8242], ["O", 0.8114, 0.9124, 0.8942], ["Ho", 0.8794, 0.654, 0.8246], ["O", 0.731, 0.2921, 0.8047], ["O", 0.4331, 0.0859, 0.8016], ["O", 0.2623, 0.7325, 0.8451], ["O", 0.5113, 0.995, 0.6293], ["O", 0.6524, 0.7884, 0.6291], ["Ho", 0.4028, 0.3768, 0.7067], ["Ho", 0.3352, 0.4358, 0.931], ["O", 0.1686, 0.3194, 0.962], ["O", 0.7641, 0.6395, 0.9054], ["Ho", 0.6639, 0.4756, 0.9409], ["Ho", 0.1144, 0.2456, 0.7658], ["O", 0.1501, 0.8346, 0.6303], ["Ho", 0.3077, 0.166, 0.8885], ["O", 0.5955, 0.798, 0.7965], ["O", 0.0039, 0.0188, 0.6266], ["O", 0.8306, 0.9918, 0.6801], ["O", 0.1372, 0.4518, 0.8569], ["O", 0.1608, 0.9599, 0.7593], ["O", 0.382, 0.5578, 0.8263], ["Ho", 0.9752, 0.8067, 0.9324], ["O", 0.0233, 0.0794, 0.7319], ["Ta", 0.5433, 0.1391, 0.8377], ["O", 0.8894, 0.2147, 0.7597], ["Ta", 0.1408, 0.0118, 0.7188], ["O", 0.8406, 0.1781, 0.9622], ["O", 0.3112, 0.6368, 0.6263], ["O", 0.5926, 0.0199, 0.7431], ["Ta", 0.6676, 0.7178, 0.8861], ["O", 0.9809, 0.4737, 0.6278], ["O", 0.6626, 0.8264, 0.9604], ["Ho", 0.5498, 0.1635, 0.7204], ["O", 0.6689, 0.3069, 0.9642], ["O", 0.1076, 0.953, 0.8954], ["O", 0.5049, 0.6593, 0.9093], ["O", 0.2561, 0.5926, 0.6769], ["O", 0.5671, 0.7911, 0.86], ["Ho", 0.0246, 0.1719, 0.659], ["O", 0.6532, 0.5685, 0.8057], ["Ho", 0.7203, 0.0399, 0.8737], ["Ho", 0.9884, 0.8616, 0.6543], ["O", 0.6292, 0.0285, 0.8257], ["O", 0.4897, 0.4714, 0.9632], ["O", 0.2069, 0.1476, 0.8492], ["O", 0.7521, 0.3611, 0.9143], ["O", 0.4856, 0.5499, 0.676], ["Ho", 0.1333, 0.4496, 0.7097], ["O", 0.0695, 0.8575, 0.8349], ["O", 0.2885, 0.7646, 0.7778], ["O", 0.326, 0.6721, 0.9606], ["O", 0.3964, 0.0356, 0.8638], ["O", 0.006, 0.9876, 0.9591], ["Ho", 0.8027, 0.3231, 0.6569], ["O", 0.86, 0.5986, 0.7417], ["O", 0.0275, 0.5113, 0.961], ["O", 0.694, 0.2278, 0.8644], ["O", 0.8791, 0.5299, 0.8585], ["O", 0.8064, 0.7037, 0.6828], ["Ho", 0.8143, 0.0924, 0.7174], ["Ho", 0.3359, 0.6327, 0.8734], ["Ho", 0.1013, 0.7319, 0.7533], ["O", 0.9189, 0.1442, 0.8509], ["Ho", 0.1918, 0.3185, 0.8314], ["O", 0.8544, 0.6889, 0.6258], ["Ho", 0.201, 0.0395, 0.8038], ["Ho", 0.6634, 0.4169, 0.8754], ["O", 0.3174, 0.7783, 0.9069], ["Ho", 0.6553, 0.5784, 0.6458], ["Ho", 0.0082, 0.1603, 0.9352]]}, "structure_after_r2scan": {"lattice_angstrom": [[9.567, 5.524, 0.0], [-9.567, 5.524, 0.0], [0.0, 0.0, 47.634]], "sites_fractional": [["Ga", 0.9973, 0.4959, 0.5896], ["Ga", 0.1621, 0.8351, 0.59], ["Ga", 0.9967, 0.0028, 0.5884], ["Ga", 0.1686, 0.3362, 0.5898], ["Ga", 0.3376, 0.6648, 0.5875], ["Ga", 0.3334, 0.1664, 0.5824], ["Ga", 0.4981, 0.5009, 0.5878], ["Ga", 0.6659, 0.8299, 0.591], ["Ga", 0.4988, 0.9962, 0.592], ["Ga", 0.6694, 0.3356, 0.5926], ["Ga", 0.832, 0.6659, 0.5881], ["Ga", 0.8325, 0.1662, 0.5919], ["N", 0.1669, 0.6679, 0.5769], ["N", 0.3322, 0.9982, 0.5762], ["N", 0.1675, 0.1693, 0.5753], ["N", 0.3319, 0.4967, 0.5741], ["N", 0.5007, 0.8328, 0.5755], ["N", 0.5026, 0.3336, 0.5763], ["N", 0.6647, 0.6647, 0.575], ["N", 0.8301, 0.0013, 0.5759], ["N", 0.666, 0.1679, 0.5777], ["N", 0.833, 0.4985, 0.5757], ["N", 0.9988, 0.8361, 0.5753], ["N", 0.9997, 0.3299, 0.5764], ["Ga", 0.1664, 0.6665, 0.5353], ["Ga", 0.3337, 0.9976, 0.5345], ["Ga", 0.1651, 0.1673, 0.534], ["Ga", 0.3329, 0.4994, 0.534], ["Ga", 0.5011, 0.8338, 0.5351], ["Ga", 0.503, 0.3353, 0.5344], ["Ga", 0.6668, 0.6677, 0.5346], ["Ga", 0.8317, 0.0003, 0.5352], ["Ga", 0.667, 0.167, 0.5362], ["Ga", 0.8331, 0.4995, 0.535], ["Ga", 0.9998, 0.8336, 0.5346], ["Ga", 0.9992, 0.3321, 0.5353], ["N", 0.0, 0.5, 0.5211], ["N", 0.1667, 0.8333, 0.5211], ["N", 0.0, 0.0, 0.5211], ["N", 0.1667, 0.3333, 0.5211], ["N", 0.3333, 0.6667, 0.5211], ["N", 0.3333, 0.1667, 0.5211], ["N", 0.5, 0.5, 0.5211], ["N", 0.6667, 0.8333, 0.5211], ["N", 0.5, 0.0, 0.5211], ["N", 0.6667, 0.3333, 0.5211], ["N", 0.8333, 0.6667, 0.5211], ["N", 0.8333, 0.1667, 0.5211], ["Ga", 0.0, 0.5, 0.48], ["Ga", 0.1667, 0.8333, 0.48], ["Ga", 0.0, 0.0, 0.48], ["Ga", 0.1667, 0.3333, 0.48], ["Ga", 0.3333, 0.6667, 0.48], ["Ga", 0.3333, 0.1667, 0.48], ["Ga", 0.5, 0.5, 0.48], ["Ga", 0.6667, 0.8333, 0.48], ["Ga", 0.5, 0.0, 0.48], ["Ga", 0.6667, 0.3333, 0.48], ["Ga", 0.8333, 0.6667, 0.48], ["Ga", 0.8333, 0.1667, 0.48], ["N", 0.1667, 0.6667, 0.4665], ["N", 0.3333, 1.0, 0.4665], ["N", 0.1667, 0.1667, 0.4665], ["N", 0.3333, 0.5, 0.4665], ["N", 0.5, 0.8333, 0.4665], ["N", 0.5, 0.3333, 0.4665], ["N", 0.6667, 0.6667, 0.4665], ["N", 0.8333, 1.0, 0.4665], ["N", 0.6667, 0.1667, 0.4665], ["N", 0.8333, 0.5, 0.4665], ["N", 0.0, 0.8333, 0.4665], ["N", 1.0, 0.3333, 0.4665], ["Ga", 0.1667, 0.6667, 0.4255], ["Ga", 0.3333, 1.0, 0.4255], ["Ga", 0.1667, 0.1667, 0.4255], ["Ga", 0.3333, 0.5, 0.4255], ["Ga", 0.5, 0.8333, 0.4255], ["Ga", 0.5, 0.3333, 0.4255], ["Ga", 0.6667, 0.6667, 0.4255], ["Ga", 0.8333, 1.0, 0.4255], ["Ga", 0.6667, 0.1667, 0.4255], ["Ga", 0.8333, 0.5, 0.4255], ["Ga", 0.0, 0.8333, 0.4255], ["Ga", 1.0, 0.3333, 0.4255], ["N", 0.0, 0.5, 0.412], ["N", 0.1667, 0.8333, 0.412], ["N", 0.0, 0.0, 0.412], ["N", 0.1667, 0.3333, 0.412], ["N", 0.3333, 0.6667, 0.412], ["N", 0.3333, 0.1667, 0.412], ["N", 0.5, 0.5, 0.412], ["N", 0.6667, 0.8333, 0.412], ["N", 0.5, 0.0, 0.412], ["N", 0.6667, 0.3333, 0.412], ["N", 0.8333, 0.6667, 0.412], ["N", 0.8333, 0.1667, 0.412], ["Ga", 0.0, 0.5, 0.3709], ["Ga", 0.1667, 0.8333, 0.3709], ["Ga", 0.0, 0.0, 0.3709], ["Ga", 0.1667, 0.3333, 0.3709], ["Ga", 0.3333, 0.6667, 0.3709], ["Ga", 0.3333, 0.1667, 0.3709], ["Ga", 0.5, 0.5, 0.3709], ["Ga", 0.6667, 0.8333, 0.3709], ["Ga", 0.5, 0.0, 0.3709], ["Ga", 0.6667, 0.3333, 0.3709], ["Ga", 0.8333, 0.6667, 0.3709], ["Ga", 0.8333, 0.1667, 0.3709], ["N", 0.1667, 0.6667, 0.3575], ["N", 0.3333, 1.0, 0.3575], ["N", 0.1667, 0.1667, 0.3575], ["N", 0.3333, 0.5, 0.3575], ["N", 0.5, 0.8333, 0.3575], ["N", 0.5, 0.3333, 0.3575], ["N", 0.6667, 0.6667, 0.3575], ["N", 0.8333, 1.0, 0.3575], ["N", 0.6667, 0.1667, 0.3575], ["N", 0.8333, 0.5, 0.3575], ["N", 0.0, 0.8333, 0.3575], ["N", 1.0, 0.3333, 0.3575], ["H", 0.3333, 1.0, 0.3361], ["H", 0.1667, 0.1667, 0.3361], ["H", 0.3333, 0.5, 0.3361], ["H", 0.5, 0.8333, 0.3361], ["H", 0.6667, 0.6667, 0.3361], ["H", 0.6667, 0.1667, 0.3361], ["H", 0.8333, 0.5, 0.3361], ["H", 0.0, 0.8333, 0.3361], ["H", 1.0, 0.3333, 0.3361], ["Ga", 0.001, 0.5009, 0.999], ["Ga", 0.1629, 0.8302, 0.9971], ["Ga", 0.9984, 0.9979, 0.9974], ["Ga", 0.1673, 0.3364, 0.9992], ["Ga", 0.3332, 0.6706, 0.9996], ["Ga", 0.3338, 0.168, 0.0064], ["Ga", 0.4989, 0.5026, 0.0003], ["Ga", 0.6678, 0.8337, 0.9972], ["Ga", 0.5091, 0.0074, 0.9989], ["Ga", 0.669, 0.3306, 0.0019], ["Ga", 0.8326, 0.6663, 0.0001], ["Ga", 0.8342, 0.1678, 0.0007], ["N", 0.1665, 0.6692, 0.0131], ["N", 0.3336, 0.9985, 0.0114], ["N", 0.1652, 0.1663, 0.0128], ["N", 0.3324, 0.5031, 0.0131], ["N", 0.5007, 0.8364, 0.0127], ["N", 0.5017, 0.3345, 0.0141], ["N", 0.6663, 0.6676, 0.0134], ["N", 0.8354, 0.0007, 0.0125], ["N", 0.6701, 0.1674, 0.0151], ["N", 0.835, 0.5, 0.0135], ["N", 0.0017, 0.8351, 0.0125], ["N", 0.0014, 0.3353, 0.0133], ["Ga", 0.1666, 0.6669, 0.0539], ["Ga", 0.3332, 0.9972, 0.0542], ["Ga", 0.164, 0.1663, 0.0546], ["Ga", 0.333, 0.5008, 0.0542], ["Ga", 0.5006, 0.8335, 0.0536], ["Ga", 0.5018, 0.3353, 0.0554], ["Ga", 0.667, 0.6678, 0.054], ["Ga", 0.8332, 0.9994, 0.0536], ["Ga", 0.6673, 0.1663, 0.0552], ["Ga", 0.8346, 0.5008, 0.0544], ["Ga", 0.0005, 0.8339, 0.0537], ["Ga", 1.0, 0.334, 0.0542], ["N", 0.0, 0.5, 0.068], ["N", 0.1667, 0.8333, 0.068], ["N", 0.0, 0.0, 0.068], ["N", 0.1667, 0.3333, 0.068], ["N", 0.3333, 0.6667, 0.068], ["N", 0.3333, 0.1667, 0.068], ["N", 0.5, 0.5, 0.068], ["N", 0.6667, 0.8333, 0.068], ["N", 0.5, 0.0, 0.068], ["N", 0.6667, 0.3333, 0.068], ["N", 0.8333, 0.6667, 0.068], ["N", 0.8333, 0.1667, 0.068], ["Ga", 0.0, 0.5, 0.109], ["Ga", 0.1667, 0.8333, 0.109], ["Ga", 0.0, 0.0, 0.109], ["Ga", 0.1667, 0.3333, 0.109], ["Ga", 0.3333, 0.6667, 0.109], ["Ga", 0.3333, 0.1667, 0.109], ["Ga", 0.5, 0.5, 0.109], ["Ga", 0.6667, 0.8333, 0.109], ["Ga", 0.5, 0.0, 0.109], ["Ga", 0.6667, 0.3333, 0.109], ["Ga", 0.8333, 0.6667, 0.109], ["Ga", 0.8333, 0.1667, 0.109], ["N", 0.1667, 0.6667, 0.1225], ["N", 0.3333, 1.0, 0.1225], ["N", 0.1667, 0.1667, 0.1225], ["N", 0.3333, 0.5, 0.1225], ["N", 0.5, 0.8333, 0.1225], ["N", 0.5, 0.3333, 0.1225], ["N", 0.6667, 0.6667, 0.1225], ["N", 0.8333, 1.0, 0.1225], ["N", 0.6667, 0.1667, 0.1225], ["N", 0.8333, 0.5, 0.1225], ["N", 0.0, 0.8333, 0.1225], ["N", 1.0, 0.3333, 0.1225], ["Ga", 0.1667, 0.6667, 0.1636], ["Ga", 0.3333, 1.0, 0.1636], ["Ga", 0.1667, 0.1667, 0.1636], ["Ga", 0.3333, 0.5, 0.1636], ["Ga", 0.5, 0.8333, 0.1636], ["Ga", 0.5, 0.3333, 0.1636], ["Ga", 0.6667, 0.6667, 0.1636], ["Ga", 0.8333, 1.0, 0.1636], ["Ga", 0.6667, 0.1667, 0.1636], ["Ga", 0.8333, 0.5, 0.1636], ["Ga", 0.0, 0.8333, 0.1636], ["Ga", 1.0, 0.3333, 0.1636], ["N", 0.0, 0.5, 0.177], ["N", 0.1667, 0.8333, 0.177], ["N", 0.0, 0.0, 0.177], ["N", 0.1667, 0.3333, 0.177], ["N", 0.3333, 0.6667, 0.177], ["N", 0.3333, 0.1667, 0.177], ["N", 0.5, 0.5, 0.177], ["N", 0.6667, 0.8333, 0.177], ["N", 0.5, 0.0, 0.177], ["N", 0.6667, 0.3333, 0.177], ["N", 0.8333, 0.6667, 0.177], ["N", 0.8333, 0.1667, 0.177], ["Ga", 0.0, 0.5, 0.2181], ["Ga", 0.1667, 0.8333, 0.2181], ["Ga", 0.0, 0.0, 0.2181], ["Ga", 0.1667, 0.3333, 0.2181], ["Ga", 0.3333, 0.6667, 0.2181], ["Ga", 0.3333, 0.1667, 0.2181], ["Ga", 0.5, 0.5, 0.2181], ["Ga", 0.6667, 0.8333, 0.2181], ["Ga", 0.5, 0.0, 0.2181], ["Ga", 0.6667, 0.3333, 0.2181], ["Ga", 0.8333, 0.6667, 0.2181], ["Ga", 0.8333, 0.1667, 0.2181], ["N", 0.1667, 0.6667, 0.2315], ["N", 0.3333, 1.0, 0.2315], ["N", 0.1667, 0.1667, 0.2315], ["N", 0.3333, 0.5, 0.2315], ["N", 0.5, 0.8333, 0.2315], ["N", 0.5, 0.3333, 0.2315], ["N", 0.6667, 0.6667, 0.2315], ["N", 0.8333, 1.0, 0.2315], ["N", 0.6667, 0.1667, 0.2315], ["N", 0.8333, 0.5, 0.2315], ["N", 0.0, 0.8333, 0.2315], ["N", 1.0, 0.3333, 0.2315], ["H", 0.3333, 1.0, 0.2529], ["H", 0.1667, 0.1667, 0.2529], ["H", 0.3333, 0.5, 0.2529], ["H", 0.5, 0.8333, 0.2529], ["H", 0.6667, 0.6667, 0.2529], ["H", 0.6667, 0.1667, 0.2529], ["H", 0.8333, 0.5, 0.2529], ["H", 0.0, 0.8333, 0.2529], ["H", 1.0, 0.3333, 0.2529], ["O", 0.6679, 0.143, 0.689], ["Ho", 0.8394, 0.1941, 0.8071], ["O", 0.9738, 0.6049, 0.7942], ["O", 0.1871, 0.3408, 0.6289], ["O", 0.063, 0.3799, 0.8004], ["O", 0.7721, 0.7934, 0.843], ["O", 0.0962, 0.0269, 0.6813], ["Ho", 0.1773, 0.8377, 0.874], ["O", 0.8331, 0.1711, 0.6319], ["Ho", 0.6584, 0.9806, 0.6522], ["O", 0.2276, 0.3381, 0.6807], ["O", 0.1471, 0.8116, 0.9576], ["Ho", 0.5069, 0.8536, 0.9364], ["O", 0.8689, 0.2273, 0.9089], ["O", 0.8283, 0.6574, 0.962], ["O", 0.0732, 0.8165, 0.7142], ["O", 0.5985, 0.3329, 0.7505], ["Ho", 0.9706, 0.9903, 0.8564], ["O", 0.9562, 0.2894, 0.6902], ["Ho", 0.5184, 0.3448, 0.7925], ["Ta", 0.892, 0.607, 0.7057], ["O", 0.0162, 0.1085, 0.8035], ["O", 0.3243, 0.1514, 0.7177], ["Ho", 0.4786, 0.9297, 0.7845], ["O", 0.5075, 0.3078, 0.8401], ["Ho", 0.9576, 0.4341, 0.8862], ["Ta", 0.1593, 0.6552, 0.9359], ["O", 0.0149, 0.5748, 0.6803], ["Ta", 0.7119, 0.2025, 0.9359], ["O", 0.1724, 0.516, 0.9125], ["O", 0.7374, 0.4346, 0.6917], ["Ho", 0.1604, 0.6025, 0.8124], ["O", 0.0169, 0.5429, 0.7348], ["O", 0.6067, 0.0498, 0.911], ["O", 0.5797, 0.5691, 0.8619], ["O", 0.4768, 0.3655, 0.9076], ["O", 0.2929, 0.2795, 0.7913], ["O", 0.2435, 0.4184, 0.7374], ["O", 0.4812, 0.4899, 0.6266], ["O", 0.1831, 0.2633, 0.9065], ["Ta", 0.3378, 0.4892, 0.652], ["Ho", 0.8271, 0.4185, 0.7642], ["Ho", 0.1712, 0.6658, 0.6463], ["O", 0.546, 0.0401, 0.9611], ["O", 0.6796, 0.3636, 0.6311], ["O", 0.0346, 0.6668, 0.9082], ["Ta", 0.5676, 0.6824, 0.8246], ["O", 0.8033, 0.9262, 0.8924], ["Ho", 0.8624, 0.661, 0.825], ["O", 0.7148, 0.3074, 0.8027], ["O", 0.4155, 0.092, 0.8025], ["O", 0.2573, 0.7486, 0.8458], ["O", 0.49, 0.9783, 0.6293], ["O", 0.6702, 0.827, 0.6286], ["Ho", 0.3752, 0.3761, 0.7131], ["Ho", 0.3315, 0.4468, 0.9303], ["O", 0.1658, 0.3256, 0.9611], ["O", 0.7581, 0.6537, 0.9062], ["Ho", 0.6582, 0.4824, 0.9401], ["Ho", 0.0975, 0.2569, 0.7665], ["O", 0.1415, 0.8293, 0.6289], ["Ho", 0.2955, 0.1765, 0.8877], ["O", 0.5692, 0.7979, 0.7969], ["O", 0.008, 0.0257, 0.6262], ["O", 0.8287, 0.0046, 0.6811], ["O", 0.1214, 0.4707, 0.8561], ["O", 0.1409, 0.9645, 0.7614], ["O", 0.3683, 0.5591, 0.8294], ["Ho", 0.9673, 0.814, 0.9323], ["O", 0.024, 0.0973, 0.7315], ["Ta", 0.5222, 0.1426, 0.8383], ["O", 0.8782, 0.2356, 0.7594], ["Ta", 0.1278, 0.013, 0.7197], ["O", 0.8391, 0.1851, 0.9616], ["O", 0.3264, 0.6257, 0.6256], ["O", 0.568, 0.0286, 0.7456], ["Ta", 0.6616, 0.7291, 0.8858], ["O", 0.9999, 0.4859, 0.628], ["O", 0.657, 0.8343, 0.9599], ["Ho", 0.5388, 0.1666, 0.7203], ["O", 0.6668, 0.3155, 0.9635], ["O", 0.0958, 0.9644, 0.8951], ["O", 0.4969, 0.6681, 0.9088], ["O", 0.2836, 0.5991, 0.6765], ["O", 0.5552, 0.7976, 0.8599], ["Ho", 0.0243, 0.1678, 0.6602], ["O", 0.637, 0.5736, 0.8057], ["Ho", 0.7143, 0.0535, 0.8719], ["Ho", 0.9777, 0.8522, 0.6502], ["O", 0.6168, 0.0407, 0.8253], ["O", 0.4843, 0.475, 0.9625], ["O", 0.1928, 0.1568, 0.8488], ["O", 0.7432, 0.368, 0.9135], ["O", 0.4879, 0.5158, 0.6795], ["Ho", 0.1267, 0.4733, 0.7072], ["O", 0.0548, 0.8636, 0.835], ["O", 0.2675, 0.7623, 0.7798], ["O", 0.3248, 0.6832, 0.9601], ["O", 0.3787, 0.0417, 0.8648], ["O", 0.0013, 0.996, 0.9584], ["Ho", 0.8323, 0.3454, 0.6593], ["O", 0.8405, 0.6143, 0.7433], ["O", 0.0261, 0.5197, 0.9607], ["O", 0.6801, 0.2346, 0.8635], ["O", 0.8688, 0.5409, 0.8587], ["O", 0.8324, 0.7039, 0.6826], ["Ho", 0.8112, 0.1092, 0.7164], ["Ho", 0.3263, 0.6449, 0.8736], ["Ho", 0.0855, 0.7436, 0.7581], ["O", 0.9122, 0.1606, 0.8494], ["Ho", 0.1669, 0.3245, 0.8326], ["O", 0.8289, 0.6726, 0.626], ["Ho", 0.1854, 0.054, 0.8041], ["Ho", 0.653, 0.4223, 0.8751], ["O", 0.3102, 0.7903, 0.9073], ["Ho", 0.666, 0.5341, 0.6537], ["Ho", 0.0053, 0.1701, 0.9344]]}, "definitions": "The barrier for holes is the channel's valence edge less the insulator's, and that for electrons is the insulator's conduction edge less the channel's. By our own rule, the glass's valence edge passes over one filled level for every 20 anions, which in oxides usually puts it 0.2 to 0.7 eV under the highest, and with nitrogen can put it further. Its conduction edge passes over up to as many empty levels that are spread over fewer than ten atoms.", "notes_on_the_results": {"known_limit": "Against 12 measured cases on GaN and SiC, ten of this method's conduction edges were within about 0.8 eV, as often high as low. MgO's was about 3 eV too low, and that of an oxide of Al and Ti 1.5 eV too high. So a change in the barrier for electrons between insulators was no better than predicting none. Where our DFT code holds a lanthanide's 4f shell in the core, it uses pslibrary's PAW files with an added f projector. That projector was set by agreement with VASP, so a repeat in VASP isn't wholly independent. "}, "run_times": ["r²SCAN and HSE06 on the channel's crystal in our DFT code (4 atoms): 11 s on 16 vCPUs (Intel Xeon).", "melt, quench and vibrations of the glass with PET-MAD, 6 runs (97 atoms): 1,754 to 2,064 s each on 4 vCPUs (AMD EPYC).", "r²SCAN relaxation of the glass in our DFT code, 6 runs (97 atoms): 87 to 272 s each on 16 vCPUs (AMD EPYC).", "levels of the glass in our DFT code, once with HSE06 and twice with dielectric-dependent PBE0, 6 runs (97 atoms): 202 to 281 s each on 16 vCPUs (AMD EPYC).", "melt and quench of the insulator on the channel with PET-MAD, 10 runs (285 atoms): 1,147 to 1,678 s each on 16 vCPUs (AMD EPYC).", "r²SCAN relaxation of the stack in our DFT code, 10 runs (375 atoms): 529 to 1,719 s each on 16 vCPUs (AMD EPYC, Intel Xeon)."]}